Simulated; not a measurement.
{"formula": "ZnO", "space_group": "P6_3mc", "property": "the gap in a hybrid made for molecules, with unscreened exchange at long range", "method": {"name": "a long-range corrected hybrid, starting from the crystal as relaxed in r²SCAN", "program": "dft", "settings": {"hybrid": "LC-wPBE"}, "run_in": "LC-ωPBE", "as_run": ["The DFT code calculated the crystal as relaxed in r²SCAN, with no atom moved, in LC-ωPBE, which has no exact exchange at short range and 100% at long range, on PBE."], "in_general": "CAM-B3LYP (Yanai et al., 2004) and LC-ωPBE (Vydrov and Scuseria, 2006) lack a crystal's screening. Spin–orbit coupling and zero-point motion are left out. Allowing for those, in our tests CAM-B3LYP's gaps were 1 to 3 eV too wide in semiconductors and main-group oxides, and LC-ωPBE's 4 to 5, reaching 5 and 7 with partly filled d shells. CAM-B3LYP was within about 1 eV in alkali halides and alkaline-earth fluorides. The DFT code gives the levels and the moments. Our own scripts find the band edges, taking levels between the k-mesh's points from a like hybrid of shorter range."}, "notes": ["The DFT code calculated the crystal as relaxed in r²SCAN, with no atom moved, in LC-ωPBE, which has no exact exchange at short range and 100% at long range, on PBE."], "values": {"band_gap_by_LC-ωPBE_in_eV": 7.74}, "structure": {"cell": {"a": 3.236, "c": 5.21}, "sites": [["Zn", "2b", "1/3", "2/3", 0], ["O", "2b", "1/3", "2/3", 0.3798]], "relaxed_in": "r²SCAN", "starting_structure": "a measured one from the Crystallography Open Database"}, "notes_on_the_results": {"notes": ["Band gap (LC-ωPBE): 7.74 eV, direct, at Γ. r²SCAN's own gap is 1.24 eV, and direct."]}, "run_times": {"this_calculation": ["LC-ωPBE single point (4 atoms, 405 k-points): 9 s on 16 vCPUs (Intel Xeon).", "The DFT code, double-range-separated hybrid single point with band energies (4 atoms, 405 k-points, bands at 1 k-point): 16 s on 16 vCPUs (Intel Xeon).", "Together these used 6.7 vCPU-minutes."]}}